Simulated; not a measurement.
{"formula": "Ca4Bi2O", "space_group": "I4/mmm", "property": "point defect", "of": {"defect": "F on O's site"}, "method": {"name": "HSE06 supercell at one k-point, with the atoms held where r²SCAN+rVV10 left them after a search in PBEsol, and corrected for its size", "program": "VASP 6.6.1, with our DFT code for the band gap and the permittivities, and pydefect 0.10.1 for the correction", "known_error": "Twenty donors' levels were 0.13 eV from measured ones on average, but the eight deeper than 0.1 eV were 0.3 off and the worst 1.2."}, "notes": ["Charges from +1 to −1 were calculated, in a supercell of 49 atoms whose images lie 10.5 Å apart. There, at one mean-value k-point, away from Γ, VASP relaxed eight defect structures with PBEsol, and then, with r²SCAN+rVV10, the best at each charge that the defect held. A relaxation stops, often at its first step in the second functional, once it is predicted to gain under 4 meV more in the first or 8 meV in the second, and that gain is counted. One that runs out of steps may have up to 50 meV left. The size correction (after Kumagai and Oba) uses a static permittivity of 18 to 44 by axis.", "Only the nearest neighbours are listed, so longer bonds may be left out.", "A shallow level's depth isn't the hybrid's own, since the model takes its mass and permittivity from the study in r²SCAN.", "The remaining notes are on the crystal's structure and ground state.", "Without spin–orbit coupling, the gap in r²SCAN+rVV10 of a compound of Pb, Bi or Po can be far wider than the real one, as it is in PbTe and Bi₂Te₃.", "With spin–orbit coupling a gap in r²SCAN+rVV10 is usually too narrow, so it needn't be nearer the real one than the gap without."], "caution": "Some of these results are doubtful; see the notes after them.", "values": {"host_band_gap_eV": 1.43, "stable_charges": [1, 0], "transition_levels": [{"charges": "+1/0", "above_valence_band_eV": 1.43, "below_conduction_band_eV": 0.0, "kind": "shallow donor"}]}, "structure": {"cell": {"a": 4.715, "c": 16.432}, "sites": [["Ca", "4c", 0, 0.5, 0], ["Ca", "4e", 0, 0, 0.1632], ["Bi", "4e", 0, 0, 0.3594], ["O", "2a", 0, 0, 0]], "relaxed_in": "r²SCAN+rVV10", "starting_structure": "a calculated one from the Materials Project"}, "ground_state": {"method": "r²SCAN+rVV10", "program": "our DFT code", "energy_above_hull_meV_per_atom": 0, "magnetic_order": "none"}, "notes_on_the_results": {"notes": ["VASP then ran HSE06 on two of the defect's structures and on the perfect cell, with the atoms held. Those are the states that were stable in r²SCAN or might become so, and the hybrid hasn't tested any other charge. The valence-band top is the perfect cell's highest level, moved by r²SCAN's step from its k-point to the true top, and the gap of 1.4 eV is HSE06's by our DFT code. These values leave out spin–orbit coupling, which narrows the ground state's gap by 0.52 eV.", "As the Fermi level rises through the gap, the defect's charge goes from +1 to 0. (+1/0) is shallow: no deeper state of its electron was found, and a hydrogen-like model with a calculated band mass of 0.26 free-electron masses binds it by under 0.01 eV. No negative state was found to be stable in the gap.", "Counting from the valence-band top, the study from r²SCAN+rVV10's energies, in the same gap, has (+1/0) shallow, under 0.01 eV from the conduction-band bottom by a hydrogen-like model.", "At a charge of +1, it has 6 Ca at 2.43 to 2.89 Å, where O had 6 Ca at 2.36 to 2.68 Å.", "In HSE06 some of the charge is in a band at a charge of 0, so that state is left out.", "At a charge of −1 the extra electrons spread widely from each of the search's usual starting structures that settled in PBEsol, whose conduction band lies too low. So four distorted starting structures were relaxed again at a k-point where that band lies 0.38 eV higher. None gave a settled structure with those electrons localised in the gap. A DX centre isn't ruled out.", "These further numbers aren't settled. A state at a charge of 0 isn't counted, since some of the charge is in a band. If it is counted, then by HSE06's own states, at +1 and 0, (+1/0) lies 0.21 eV inside the conduction band. The energy of so spread an electron depends on the cell. At its one k-point, the perfect crystal's lowest empty level lies 0.42 eV above the conduction-band bottom, and the electron gains up to 0.10 eV by exchange with itself."]}, "run_times": {"this_property": ["Our DFT code, r²SCAN single point, 2 runs (7 atoms): 5 s (75 k-points) and 6 s (243 k-points) on 4 vCPUs (AMD EPYC).", "Our DFT code, r²SCAN single point with band energies, 4 runs (7 atoms): from 5 s (75 k-points, bands at 12 k-points) to 8 s (75 k-points, bands at 39 k-points) on 4 vCPUs (AMD EPYC), summing to 25 s.", "Our DFT code, HSE06 single point with band energies (7 atoms, 147 k-points, bands at 3 k-points): 61 s on 16 vCPUs (AMD EPYC).", "Our DFT code, r²SCAN DFPT Γ-point phonons, permittivity and Born charges with their ground state (7 atoms, 147 k-points, 1,176-point k-mesh for the density and further k-points of its own for the field's response): 82 s on 16 vCPUs (AMD EPYC).", "Our DFT code, r²SCAN DFPT Γ-point phonons with their ground state (7 atoms, 512 k-points): 41 s on 16 vCPUs (AMD EPYC).", "pydefect, finite-size charge corrections, 8 runs: 2 to 3 s each on 4 vCPUs, summing to 21 s.", "Its runs, timed or not, include those on the perfect crystal, and the semilocal search for the defect's structures."]}}